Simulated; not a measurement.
{"formula": "WFe2", "space_group": "P6_3/mmc", "property": "magnetic ground state among collinear orders", "method": {"name": "r²SCAN", "program": "dft", "known_error": "On metals of V to Ni other than oxides and halides in our tests, it told rightly whether a magnet has a net moment or is an antiferromagnet in 82 of 96, made strong magnets' net moments 14% too large on average, and gave moments to 13 of 22 that have no magnetic order. Its competing phases and elements may have used one too. Put on one zero, their energies agreed within 0.13 meV per atom in nine of ten, but about one magnetic run in fifty ended in another state."}, "notes": ["The moments are spins alone, and a site's is that within a sphere whose radius is about 0.4 of its atom's shortest bond.", "A label such as Fe1 counts that element's sites, in the structure's order.", "The values with spin–orbit coupling rest on a further run, with no atom moved and the spins started along c. All the others leave it out.", "Moments that are too large can reverse the polarisation's sign, as they do in iron.", "r²SCAN puts the magnetic metals Cr, Fe and Co too low in energy beside many of their compounds, so one that has been made can seem unstable, most of all where that element is among its competing phases.", "In our tests r²SCAN made most magnetic metals' net moments too large, a few by over half. A weak moment can be several times too large, and even a large one may not be real."], "caution": "Some of these results are doubtful; see the notes after them.", "values": {"magnetic_order": "ferromagnetic", "kind_of_order_is_decided_in_this_method": true, "net_moment_μB_per_formula_unit": 5.19, "magnetisation_T": 1.56, "site_moments_μB": {"W": 0.11, "Fe1": 2.66, "Fe2": 2.62}, "spin_polarisation_at_fermi_level_percent": -10, "with_spin_orbit": {"sizes_of_spin_moments_μB": {"Fe": 2.63}, "net_spin_moment_μB_per_formula_unit": 5.2}, "without_it_on_the_same_k_points": {"sizes_of_spin_moments_μB": {"Fe": 2.64}, "net_spin_moment_μB_per_formula_unit": 5.24}, "list_of_orders": [{"order": "parallel spins", "energy_meV_per_magnetic_atom": 0}, {"order": "spins opposed in 2/3 of the Fe2–Fe2 pairs at 2.35 Å and none of the Fe1–Fe2 pairs at 2.41 Å", "energy_meV_per_magnetic_atom": 58}, {"order": "spins opposed in none of the Fe2–Fe2 pairs at 2.35 Å and half of the Fe1–Fe2 pairs at 2.41 Å", "energy_meV_per_magnetic_atom": 66}]}, "structure": {"cell": {"a": 4.785, "c": 7.806}, "sites": [["W", "4f", "1/3", "2/3", 0.06], ["Fe", "2a", 0, 0, 0], ["Fe", "6h", 0.8301, 0.6602, 0.25]], "relaxed_in": "r²SCAN", "starting_structure": "a calculated one from the Materials Project"}, "ground_state": {"method": "r²SCAN", "program": "dft", "energy_above_hull_meV_per_atom": 133}, "notes_on_the_results": {"notes": ["By their coarse meshes of k-points, the list's energies can be several meV off.", "The polarisation is averaged over about 0.1 eV, and is negative since it favours the minority spin.", "This is the lowest state found from ten collinear starts. The list's distances and energies, per Fe, are from rougher runs with fewer k-points, on the structure relaxed from parallel spins. With the two compared states relaxed and with the full k-points, the best other state lies 43 meV per Fe higher. The list leaves out further states, from +85 up."]}}